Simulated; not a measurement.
{"formula": "Ti2FeIrSb2", "space_group": "R3m", "property": "Mössbauer parameters", "of": {"nucleus": "121Sb"}, "method": {"name": "r²SCAN", "program": "dft", "known_error": "In our tests its isomer shifts missed 16 measured ones by 0.5 mm/s on average, and its quadrupole couplings missed 83 measured ones of various elements, three of them Sb's, by 10% in the median."}, "notes": ["The parameters are for atoms at rest. Velocities are for the γ ray of 37.13 keV. The coupling is eQVzz, for the ground level's tabulated quadrupole moment Q of −543 mb (Stone, IAEA, INDC(NDS)-0833, 2021). A site's number counts its element's sites in the structure's order.", "The hyperfine field rests on the calculated magnetic order, leaves out its orbital and dipolar parts, and isn't given as a value. At Sb in Pd₂MnSb it was 15% too large (Phys. Rev. C 13, OSTI 7362589).", "The isomer shift is against InSb, from the density at the nucleus by a straight line that is fitted to the measured shifts of 16 sites. In our tests that line put InSb itself at +0.47 mm/s, and not at zero. How well it ranks similar crystals hasn't been tested.", "Spin–orbit coupling is left out, which can move the gradients at and beside Ir and Sb. In our tests it moved some heavy elements' by next to nothing, and Bi's in Bi₂Se₃ by over half.", "The gradients are those of the magnetic state, whose order, uneven filling of the orbitals or slight distortion can give a site a gradient or an asymmetry that the structure's symmetry forbids.", "The remaining notes are on the crystal's structure and ground state.", "r²SCAN puts the magnetic metals Cr, Fe and Co too low in energy beside many of their compounds, so one that has been made can seem unstable, most of all where that element is among its competing phases.", "r²SCAN can give a metal moments that are too large, or that the real one lacks, and can choose the wrong order."], "caution": "The crystal's structure or ground state is in some doubt; see the notes after the results.", "structure": {"cell": {"a": 4.27, "c": 21.162}, "sites": [["Ti", "3a", 0, 0, 0], ["Ti", "3a", 0, 0, 0.4961], ["Fe", "3a", 0, 0, 0.1236], ["Ir", "3a", 0, 0, 0.6242], ["Sb", "3a", 0, 0, 0.2438], ["Sb", "3a", 0, 0, 0.7505]], "relaxed_in": "r²SCAN", "starting_structure": "a calculated one, made by putting other elements into a structure from the Materials Project or the Crystallography Open Database and relaxing it with the learned potential PET-OMat"}, "values": {"sites": {"Sb1": {"isomer_shift_mm_per_s": 2.81, "quadrupole_coupling_mm_per_s": 2.33, "Vzz_1e21_V_per_m2": -5.32, "asymmetry": 0, "Vzz_axis": "along c (towards a neighbouring Fe)", "contact_hyperfine_field_T": null}, "Sb2": {"isomer_shift_mm_per_s": 2.85, "quadrupole_coupling_mm_per_s": -1.45, "Vzz_1e21_V_per_m2": 3.31, "asymmetry": 0, "Vzz_axis": "along c (towards a neighbouring Ir)", "contact_hyperfine_field_T": null}}, "mean_isomer_shift_mm_per_s": 2.83}, "ground_state": {"method": "r²SCAN", "program": "dft", "energy_above_hull_meV_per_atom": 34, "magnetic_order": "ferrimagnetic", "kind_of_order_is_decided_in_this_method": false}, "notes_on_the_results": {"notes": ["At Sb1 the calculation gives a contact hyperfine field of +3.0 T, counted as positive along the crystal's net spin moment.", "At Sb2 the calculation gives a contact hyperfine field of +11.5 T, counted as positive along the crystal's net spin moment.", "By Löwdin's projections, Sb1's valence shell holds 1.56 s and 3.73 p electrons, of which the p orbital along the axis of Vzz holds 1.27 electrons, and the two across it 1.23 each on average; Sb2's valence shell holds 1.56 s and 3.86 p electrons, of which the p orbital along the axis of Vzz holds 1.27 electrons, and the two across it 1.30 each on average. These counts move charge from anions to cations, so they compare only between sites with like neighbours, and to about 0.03 electron. In our tests an imbalance of under 0.2 electron followed the gradient poorly. In a few test crystals an s electron was worth about −19 mm/s of shift, and a p electron +1.", "The remaining notes are on the crystal's structure and ground state.", "The magnetic order is undecided, since the lowest states are too close to rank with confidence."]}, "run_times": {"this_property": ["r²SCAN single point with electric field gradients, 2 runs (6 atoms, spin-polarised): 62 s (1,728 k-points) and 2.3 min (4,000 k-points) on 16 vCPUs (AMD EPYC).", "r²SCAN single point (6 atoms, 864 k-points, spin-polarised): 2.0 min on 4 vCPUs (AMD EPYC).", "Together these used 62 vCPU-minutes."]}}